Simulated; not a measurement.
{"formula": "Y8C3O", "space_group": "R-3m", "property": "Bader charges", "method": {"name": "r²SCAN+rVV10, with Bader's analysis of the density", "program": "our DFT code", "known_error": "In our tests on over 100 crystals, our DFT code's and VASP's mean charges of an element differed by 0.01 e in the median, and by about 0.3 e at most, in perchlorates, where our DFT code's match a calculation with all the electrons."}, "notes": ["Sites are numbered by element in the order of the structure's list, and are given only where an element's atoms differ by 0.05 e or more.", "A Bader charge is not an oxidation state: in a salt it's usually smaller, and in an alloy it also counts how the atoms share the space.", "Our own script averages the atoms' charges, and gives any maximum of the density on a bond between two like atoms of a non-metal or metalloid to those atoms.", "Electrons between the atoms, as in an electride, count as an atom's unless the density has a maximum there."], "structure": {"cell": {"a": 7.144, "c": 17.939}, "sites": [["Y", "6c", 0, 0, 0.2438], ["Y", "18h", 0.1653, 0.8347, 0.0913], ["C", "9d", 0.5, 0, 0.5], ["O", "3b", 0, 0, 0.5]], "relaxed_in": "r²SCAN+rVV10", "starting_structure": "a calculated one from the Alexandria database"}, "values": {"mean_charges_e": {"Y": 1.38, "C": -2.41, "O": -1.58}, "charges_of_unlike_sites_e": {"Y1": 1.47, "Y2": 1.35}, "mean_basin_volumes_Å3": {"Y": 20.1, "C": 20.7, "O": 14.7}, "electrons_outside_the_atoms_per_formula_unit": 2.21}, "ground_state": {"method": "r²SCAN+rVV10", "program": "our DFT code", "energy_above_hull_meV_per_atom": 29, "magnetic_order": "none"}, "notes_on_the_results": {"notes": ["The density has maxima away from the nuclei, whose 2.21 electrons per formula unit belong to no atom.", "The basins leave out 10% of the cell, where the density is under 0.001 electrons per bohr³ or belongs to no atom."]}, "run_times": {"this_property": ["Our DFT code, r²SCAN+rVV10 single point with Bader charges (12 atoms, 7×7×7 k-mesh): 13 s on 16 vCPUs (AMD EPYC)."]}}